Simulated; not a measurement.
{"formula": "SrMg3SiN4", "space_group": "I4_1/a", "property": "relaxed structure and ground state", "method": {"name": "PBE+D3", "program": "dft", "in_general": "The crystal is relaxed with density functional theory in a plane-wave PAW code, using PBE+D3, with spin. That is PBE, a GGA functional, with the D3(BJ) correction for dispersion forces. DFT starts from a learned potential's guess (PET-MAD or PET-OMat) where that lies near the starting structure, and from the starting structure too where the guess goes far. A few collinear magnetic orders are tried wherever a moment survives, and the relaxation keeps the starting symmetry unless such an order lowers it. All this is at 0 K, for perfectly ordered crystals, without zero-point energy, spin–orbit coupling or a Hubbard U."}, "structure": {"origin_choice": 2, "cell": {"a": 11.483, "c": 13.518}, "sites": [["Sr", "16f", 0.239, 0.0115, 0.3254], ["Mg", "16f", 0.0029, 0.3893, 0.8207], ["Mg", "16f", 0.02, 0.4094, 0.5603], ["Mg", "16f", 0.0262, 0.4041, 0.0621], ["Si", "16f", 0.0356, 0.4269, 0.306], ["N", "16f", 0.0445, 0.0959, 0.417], ["N", "16f", 0.0542, 0.0762, 0.1996], ["N", "16f", 0.0808, 0.0755, 0.6858], ["N", "16f", 0.0936, 0.0854, 0.9487]], "relaxed_in": "PBE+D3", "starting_structure": "a measured one from the Crystallography Open Database", "before_relaxation": {"space_group": "I4_1/a", "origin_choice": 2, "cell": {"a": 11.495, "c": 13.512}, "sites": [["Sr", "16f", 0.2409, 0.0068, 0.3196], ["Mg", "16f", 0.0063, 0.3931, 0.8193], ["Mg", "16f", 0.0213, 0.4104, 0.5607], ["Mg", "16f", 0.0249, 0.4056, 0.0623], ["Si", "16f", 0.0331, 0.4247, 0.3075], ["N", "16f", 0.0473, 0.0947, 0.4196], ["N", "16f", 0.0554, 0.0783, 0.1985], ["N", "16f", 0.0786, 0.0765, 0.6862], ["N", "16f", 0.0904, 0.0852, 0.9469]]}}, "values": {"volume_Å3_per_atom": 12.38, "density_g_per_cm3": 3.65, "formation_energy_eV_per_atom": -1.105, "band_gap_eV": 2.64, "least_direct_gap_eV": 2.97, "magnetic_order": "none"}, "measured": ["Measured at an unlisted temperature: a = 11.495 Å and c = 13.512 Å (Schmiechen et al., Chemistry of Materials, 2014; COD 4001936). The relaxed volume is 0.2% smaller. In the measured cell, the relaxed fractional coordinates put every atom within 0.10 Å of its measured place."], "notes_on_the_results": {"notes": ["Relaxed SrMg₃SiN₄: space group I4_1/a, 72 atoms in the primitive cell, 12.38 Å³ per atom, 3.65 g/cm³", "Neighbours: Sr has 8 N (7 at 2.63 to 2.97 and 1 at 3.43 Å), 7 Mg at 3.18 to 3.37 Å, 3 Si (1 at 3.20, 1 at 3.22 and 1 at 3.24 Å) and 2 Sr at 3.39 Å [3 more N at 3.71 to 3.81 Å]. Mg1 has 5 N (4 at 2.06 to 2.24 and 1 at 2.78 Å) and 1 Si at 2.75 Å. Mg2 has 4 N at 1.99 to 2.18 Å [MgN₄, with angles of 83 to 125°]. Mg3 has 4 N at 2.05 to 2.23 Å [MgN₄, with angles of 96 to 122°]. Si has 4 N (2 at 1.77, 1 at 1.78 and 1 at 1.79 Å) [SiN₄ tetrahedron, angles 104 to 117°]. N1 has 1 Si at 1.78 Å, 4 Mg (3 at 2.06 to 2.18 and 1 at 2.78 Å) and 2 Sr at 2.73 and 3.43 Å. N2, N3 and N4 have 1 Si at 1.77 to 1.79 Å, 3 Mg at 1.99 to 2.24 Å and 2 Sr at 2.63 to 2.97 Å. The shortest Mg–Mg distance is 2.68 Å and Mg–Si 2.68 Å.", "Formation energy: −1.105 eV per atom, from fcc Sr (space group Fm-3m), hcp Mg (space group P6_3/mmc), Si (space group Fd-3m) and N₂ molecules.", "Magnetism: no moments survive from a start with parallel spins.", "Band gap (PBE+D3): 2.64 eV, indirect, from a point near k = (0, 0, 0.83) to Γ. The least direct gap is 2.97 eV, at Γ. Here k is in the reciprocal axes of the conventional cell."]}, "run_times": {"this_calculation": ["The learned potential PET-MAD, first guess at the structure, which DFT may not use (72 atoms): 14 s on 4 vCPUs (AMD EPYC).", "PBE+D3 single point, 2 runs (72 atoms): 20 s (16 k-points, spin-polarised) and 20 s (4×4×4 k-mesh) on 16 vCPUs (AMD EPYC).", "PBE+D3 relaxation (72 atoms, 16 k-points, 6 steps): 17 s on 16 vCPUs (AMD EPYC).", "PBE+D3 single point with band energies, 3 runs (72 atoms, 16 k-points): from 16 s (bands at 14 k-points) to 20 s (bands at 15 k-points) on 16 vCPUs, summing to 52 s.", "s-dftd3, D3 dispersion energies at several volumes (72 atoms): 2 s on 4 vCPUs (AMD EPYC).", "Together these used 30 vCPU-minutes."]}}